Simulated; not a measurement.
{"formula": "Ag2HgSiS4", "space_group": "I-42m", "property": "Pockels effect", "method": {"name": "r²SCAN perturbation theory for χ⁽²⁾, the Raman tensors, the Born charges and the vibrations at Γ, in a clamped cell at 0 K and at low optical frequency", "program": "The DFT code, with our own scripts for combining those by Veithen, Gonze and Ghosez's formula", "known_error": "In our tests on three crystals whose gaps in r²SCAN are under 1.5 eV, CdSe's r was 0.9 times the measured one, GaAs's 1.4 times, and CuCl's had the wrong sign."}, "notes": ["r is in Voigt's notation, with x, y and z along a, b and c. Symmetry gives the entries that aren't listed, and all change sign in the inverted crystal.", "Each largest value is over all polarisations of the light and directions of the field. The field's sense, which isn't given, is the one that makes r positive, and its parts' signs follow that.", "A field E changes the refractive index n by −n³rE/2.", "A direction in square brackets is a lattice vector's.", "The tests that give the known error had no compound of Hg.", "The values leave out spin–orbit coupling.", "The remaining notes are on the crystal's structure and ground state.", "r²SCAN puts Cu's and Ag's filled d levels too high, so such a compound's gap is typically 0.6 to 1.1 eV too narrow, and can close."], "caution": "Some of these results are doubtful; see the notes after them.", "structure": {"cell": {"a": 5.566, "c": 11.575}, "sites": [["Ag", "4d", 0, 0.5, 0.25], ["Hg", "2a", 0, 0, 0], ["Si", "2b", 0, 0, 0.5], ["S", "8i", 0.2155, 0.2155, 0.3873]], "relaxed_in": "r²SCAN", "starting_structure": "a calculated one, made by putting other elements into a structure from the Materials Project or the Crystallography Open Database and relaxing it with the learned potential PET-OMat"}, "values": {"largest_r_pm_per_V": 6.2, "largest_n3r_pm_per_V": 113, "largest_n3r_over_the_permittivity_along_the_field_pm_per_V": 11.1, "of_the_largest_r": {"light_polarised": "at θ = 56° from z and φ = 45° from x", "field": "at θ = 52° from z and φ = 45° from x", "electrons_part_pm_per_V": 1.93, "ions_part_pm_per_V": 4.27, "clamped_permittivity_along_the_field": 12.9, "vibrations_that_give_most": [{"frequency_cm-1": 134, "part_pm_per_V": 2.22, "kinetic_energy": "55% on S, 18% on Ag, 14% on Si and 13% on Hg"}, {"frequency_cm-1": 47, "part_pm_per_V": 1.25, "kinetic_energy": "62% on Hg, 18% on Ag and 11% on S"}, {"frequency_cm-1": 146, "part_pm_per_V": 0.61, "kinetic_energy": "44% on Ag, 41% on S and 14% on Si"}]}, "of_the_largest_n3r_over_the_permittivity": {"light_polarised": "along [110]", "field": "along c", "refractive_index": 2.663, "r_pm_per_V": 5.57, "electrons_part_pm_per_V": 1.58, "ions_part_pm_per_V": 3.98, "clamped_permittivity_along_the_field": 9.47, "vibrations_that_give_most": [{"frequency_cm-1": 47, "part_pm_per_V": 2.89, "kinetic_energy": "62% on Hg, 18% on Ag and 11% on S"}, {"frequency_cm-1": 146, "part_pm_per_V": 1.41, "kinetic_energy": "44% on Ag, 41% on S and 14% on Si"}]}, "r_pm_per_V": {"r63": 5.57, "r41": 5.27}, "electrons_parts_pm_per_V": {"r63": 1.58, "r41": 1.73}, "ions_parts_pm_per_V": {"r63": 3.98, "r41": 3.54}, "refractive_indices_for_light_polarised": {"across c": 2.663, "along c": 2.545}}, "ground_state": {"method": "r²SCAN", "program": "dft", "energy_above_hull_meV_per_atom": 10, "magnetic_order": "none"}, "notes_on_the_results": {"notes": ["The electrons' response keeps r²SCAN's own gap, which is about 0.8 eV on its k-mesh, though a mesh can miss the band edges. The cell is clamped, as above its acoustic resonances, so the part that a piezoelectric strain adds is left out.", "The product n³r is largest for about the same light and field as r.", "The k-points, the basis and the real-space grids leave an error of up to about 7% of the largest entry of χ⁽²⁾ or of the Raman tensors. That is the program's own bound, whose part from the k-points was 2 to 25 times the true error in our tests.", "The remaining notes are on the crystal's structure and ground state.", "The crystal lies 10 meV per atom above another structure of this formula, one built by analogy with a form of Cu₂HgSiS₄, in space group Pmn2_1."]}, "run_times": {"this_property": ["r²SCAN DFPT Raman tensors and χ⁽²⁾ with their ground state (8 atoms, 4×4×4 k-mesh, 640-point k-mesh for the field's response in a reduced basis): 31 min on 16 vCPUs (AMD EPYC).", "r²SCAN DFPT Γ-point phonons, permittivity and Born charges with their ground state (8 atoms, 147 k-points, 256-point k-mesh for the field's response in a reduced basis): 3.9 min on 16 vCPUs (AMD EPYC).", "r²SCAN DFPT Γ-point phonons with their ground state (8 atoms, 600 k-points): 5.4 min on 16 vCPUs (AMD EPYC).", "Together these used 11 vCPU-hours."]}}